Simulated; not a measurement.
{"material": "MoP on AlGaN₂(000-1)", "family": "contacts to nitride semiconductors", "design": {"semiconductor": "AlGaN2", "face": "(000-1)", "contact": "MoP"}, "name": "MoP on AlGaN₂(000-1)", "semiconductor": "AlGaN2", "semiconductor_face": "(000-1)", "contact": "MoP", "contact_structure": "relaxed from COD 1539074", "contact_space_group": "P-6m2", "spin": "none, so any magnetic order is left out", "terminating_element": null, "segregated_element": null, "method": "Periodic cells of alternating semiconductor and contact, each with two interfaces and its own orientation of the contact, which takes the strain. The learned potential PET-MAD chose each cell's endings and arrangement. Our DFT code then relaxed all but the semiconductor's middle in r²SCAN (with that build's own PAW datasets, at 510 eV). That build's own runs of the bulk crystals set its energies and levels against tables of the crystals' lattices, energies of formation and HSE06 band edges. Those tables and the comparison with measurements were made beforehand, with older builds of our DFT code. A barrier joins r²SCAN's Fermi level to the bulk's HSE06 band edges through the electrostatic potential in that middle, with spin–orbit coupling in the valence edge. It is the named face's, and the interface energy is the mean of that face's and the opposite one's. The interface energy is against the bulk semiconductor and the strained contact, whose strain energy is the learned potential's, at the chemical potentials given, which are in the middle of any range that is left free, and against the pure element for any added atoms. That with no reservoir has each cell at the potentials that favour it least, of those that the two crystals allow with the difference between the two mixed elements held as given. A relaxation has settled once its forces are under 0.12 eV/Å and the next step promises under 0.03 eV, or once they are under 0.35 eV/Å and two steps have gained under 0.03 eV.", "check_against_measurements": {"summary": "This method failed its comparison with measurements on such contacts. Against published electron barriers of 13 contacts on GaN and AlN, it was 1.16 eV off (root mean square), though studies of n-type and p-type layers differ by more than that among themselves. Within one study, the difference between two contacts was 1.00 eV off, which is worse than the 0.42 eV of predicting none. AlGaN₂, BN, most compounds and interface energies are unchecked. That comparison came before the search was made to favour stoichiometric faces, and a rerun of most of its cases was still worse than predicting none. The calculated gaps of GaN and AlN are 3.15 and 5.61 eV, against a measured 3.43 (Liu et al., MRS Proceedings) and 6.02 (Physical Review B 82, 075208, 2010). So these values are this method's, and aren't known to be a real contact's.", "properties": {}}, "notes": ["across this face the ordered alloy is a stack of pure planes, and each face is tried with only three of its four endings, so which parent compound's layer the contact meets, and a surplus of up to a plane, needn't be a preference", "on this polar face the barrier is rough, as the potential's slope in the semiconductor's middle is followed in a straight line to the face", "every interface is clean and at 0 K; the search lets the outer 3 to 4 Å of each crystal mix, which for a reactive metal can take up most or all of the contact, as that may be only 11 Å thick", "the search is short and can miss the lowest arrangement, and the barriers have no image lowering or band bending", "the k-mesh is shifted to leave out the zone's centre, so states at a band's very edge aren't sampled; a negative barrier means that the Fermi level lies in the band, and its size is rough", "VASP supplied the band edges' small steps from the k-mesh to the true extrema, and the spin–orbit shift", "the two mixed elements' chemical potentials differ as the energies of formation of AlN and GaN do, or as nearly as the contact allows", "in choosing the cells, any more or less N than a stoichiometric face has was priced at whichever end of the semiconductor's range of chemical potentials favours it least", "AlGaN₂ is an ordered crystal, which stands for the alloy with equal parts", "the search could add or remove outer atoms, so the element that meets the contact needn't be the one that usually ends this face"], "caution": "Some of these results are doubtful; see the notes after them.", "electron_barrier_eV": -0.91, "hole_barrier_eV": 5.09, "hse06_band_gap_eV": 4.18, "interface_energy_J_per_m2": 1.82, "interface_energy_with_no_reservoir_J_per_m2": 2.48, "values_are": "means over the cells", "cells_without_a_result": 0, "barrier_standard_error_eV": 0.19, "barrier_standard_error_is": "from the 0.27 eV by which such a contact's cells usually scatter", "chemical_potentials_against_the_elements_eV": {"Al": -2.6, "Ga": -0.65, "N": -0.65, "Mo": -0.71, "P": -0.71}, "cells": [{"contact_face": "(0001)", "contact_strains_percent": [-2.8, -2.8], "area_angstrom2": 25.7, "formula": "Al15Ga12Mo12N27P15", "electron_barrier_eV": -0.95, "hole_barrier_eV": 5.14, "interface_energy_J_per_m2": 1.85, "rough_electron_barrier_at_the_opposite_face_eV": 1.1, "k_mesh": [6, 6, 1], "largest_force_eV_per_angstrom": 0.072, "relaxation_settled": true, "thickest_mixed_layer_angstrom": 0.0, "contact_atoms": 27, "contact_atoms_over_3.6_angstrom_from_the_semiconductors": 21, "structure_from_the_learned_potential": {"lattice_angstrom": [[4.718, 2.724, 0.0], [-4.718, 2.724, 0.0], [1.563, 0.905, 38.006]], "species": ["P", "P", "P", "Mo", "Mo", "Mo", "P", "P", "P", "Al", "Al", "Al", "N", "N", "N", "Ga", "Ga", "Ga", "N", "N", "N", "Al", "Al", "Al", "N", "N", "N", "Ga", "Ga", "Ga", "N", "N", "N", "Al", "Al", "Al", "N", "N", "N", "Ga", "Ga", "Ga", "N", "N", "N", "Al", "Al", "Al", "N", "N", "N", "Ga", "Ga", "Ga", "N", "N", "N", "Al", "Al", "Al", "N", "N", "N", "P", "P", "P", "Mo", "Mo", "Mo", "P", "P", "P", "Mo", "Mo", "Mo", "P", "P", "P", "Mo", "Mo", "Mo"], "cartesian_positions_angstrom": [[1.576, 2.725, -16.064], [0.004, 0.001, -16.064], [-1.569, 2.725, -16.064], [-1.568, 0.908, -14.451], [-3.141, 3.632, -14.451], [0.004, 3.632, -14.451], [-1.567, 2.723, -12.856], [-4.713, 2.724, -12.856], [1.578, 2.724, -12.856], [-4.715, 2.721, -10.44], [-1.569, 2.723, -10.44], [1.578, 2.721, -10.44], [3.149, 3.63, -9.916], [0.004, 3.628, -9.916], [-3.143, 3.629, -9.916], [1.575, 0.906, -7.908], [-1.571, 0.906, -7.908], [0.002, 3.63, -7.908], [0.002, -0.002, -7.287], [1.574, 2.722, -7.287], [-1.571, 2.722, -7.287], [-1.57, 2.722, -5.37], [0.003, -0.0, -5.37], [1.574, 2.723, -5.37], [-3.143, 3.631, -4.821], [-1.572, 0.905, -4.821], [0.0, 3.631, -4.821], [-3.145, 3.632, -2.846], [-1.573, 0.908, -2.846], [0.0, 3.632, -2.846], [-1.573, 2.724, -2.178], [0.0, 0.0, -2.178], [1.573, 2.724, -2.178], [-1.573, 2.724, -0.286], [0.0, 0.0, -0.286], [1.573, 2.724, -0.286], [-3.145, 3.632, 0.286], [-1.573, 0.908, 0.286], [0.0, 3.632, 0.286], [-3.145, 3.632, 2.252], [-1.573, 0.908, 2.252], [0.0, 3.632, 2.252], [-1.573, 2.724, 2.919], [0.0, 0.0, 2.919], [1.573, 2.724, 2.919], [-1.572, 2.725, 4.787], [0.0, 0.001, 4.787], [1.574, 2.724, 4.787], [-3.146, 3.632, 5.408], [-1.573, 0.908, 5.408], [0.0, 3.632, 5.408], [-0.002, 3.635, 7.331], [1.571, 0.911, 7.331], [-1.574, 0.911, 7.331], [1.571, 2.727, 8.058], [-0.002, 0.003, 8.058], [-1.574, 2.727, 8.058], [1.572, 2.727, 9.895], [-0.002, 0.004, 9.895], [-1.573, 2.728, 9.895], [-0.001, 3.635, 10.535], [-3.147, 3.634, 10.535], [-1.575, 0.911, 10.535], [-0.006, 3.632, 12.315], [1.566, 0.908, 12.315], [3.139, 3.632, 12.315], [-3.152, 1.815, 13.815], [3.139, 1.815, 13.816], [-0.007, 1.815, 13.816], [3.138, 3.632, 15.462], [-0.007, 3.632, 15.462], [1.566, 0.908, 15.462], [-0.007, 1.816, 17.064], [3.139, 1.816, 17.064], [1.566, 4.54, 17.064], [1.566, 0.908, 18.693], [-0.006, 3.632, 18.693], [3.139, 3.632, 18.693], [-0.006, 1.814, 20.312], [3.139, 1.814, 20.312], [1.567, 4.538, 20.312]]}, "structure_relaxed_in_r2scan": {"lattice_angstrom": [[4.718, 2.724, 0.0], [-4.718, 2.724, 0.0], [1.565, 0.906, 37.967]], "species": ["P", "P", "P", "Mo", "Mo", "Mo", "P", "P", "P", "Al", "Al", "Al", "N", "N", "N", "Ga", "Ga", "Ga", "N", "N", "N", "Al", "Al", "Al", "N", "N", "N", "Ga", "Ga", "Ga", "N", "N", "N", "Al", "Al", "Al", "N", "N", "N", "Ga", "Ga", "Ga", "N", "N", "N", "Al", "Al", "Al", "N", "N", "N", "Ga", "Ga", "Ga", "N", "N", "N", "Al", "Al", "Al", "N", "N", "N", "P", "P", "P", "Mo", "Mo", "Mo", "P", "P", "P", "Mo", "Mo", "Mo", "P", "P", "P", "Mo", "Mo", "Mo"], "cartesian_positions_angstrom": [[1.576, 2.723, -16.063], [0.003, -0.001, -16.063], [-1.569, 2.723, -16.063], [-1.569, 0.909, -14.452], [-3.142, 3.633, -14.452], [0.003, 3.633, -14.452], [-1.57, 2.722, -12.865], [-4.715, 2.722, -12.865], [1.576, 2.722, -12.865], [-4.716, 2.726, -10.487], [-1.571, 2.726, -10.487], [1.574, 2.726, -10.487], [3.147, 3.633, -9.9], [0.002, 3.634, -9.9], [-3.143, 3.634, -9.9], [1.574, 0.909, -7.944], [-1.571, 0.909, -7.944], [0.001, 3.633, -7.944], [0.001, 0.001, -7.27], [1.574, 2.725, -7.27], [-1.572, 2.725, -7.27], [-1.572, 2.724, -5.385], [0.001, 0.0, -5.385], [1.574, 2.724, -5.385], [-3.145, 3.632, -4.799], [-1.572, 0.909, -4.799], [0.001, 3.632, -4.799], [-3.145, 3.632, -2.846], [-1.573, 0.908, -2.846], [0.0, 3.632, -2.846], [-1.573, 2.724, -2.178], [0.0, 0.0, -2.178], [1.573, 2.724, -2.178], [-1.573, 2.724, -0.286], [0.0, 0.0, -0.286], [1.573, 2.724, -0.286], [-3.145, 3.632, 0.286], [-1.573, 0.908, 0.286], [0.0, 3.632, 0.286], [-3.145, 3.632, 2.252], [-1.573, 0.908, 2.252], [0.0, 3.632, 2.252], [-1.573, 2.724, 2.919], [0.0, 0.0, 2.919], [1.573, 2.724, 2.919], [-1.574, 2.724, 4.803], [-0.001, 0.0, 4.803], [1.572, 2.724, 4.803], [-3.146, 3.632, 5.399], [-1.574, 0.908, 5.399], [-0.001, 3.632, 5.399], [-0.002, 3.633, 7.348], [1.571, 0.909, 7.348], [-1.575, 0.909, 7.348], [1.571, 2.725, 8.039], [-0.002, 0.001, 8.039], [-1.575, 2.725, 8.039], [1.57, 2.726, 9.916], [-0.003, 0.001, 9.916], [-1.576, 2.725, 9.916], [-0.004, 3.633, 10.499], [-3.148, 3.634, 10.499], [-1.575, 0.909, 10.499], [-0.004, 3.633, 12.316], [1.569, 0.909, 12.316], [3.141, 3.633, 12.316], [-3.15, 1.815, 13.789], [3.141, 1.815, 13.789], [-0.004, 1.815, 13.789], [3.141, 3.628, 15.451], [-0.005, 3.628, 15.451], [1.568, 0.904, 15.451], [-0.005, 1.815, 17.054], [3.141, 1.815, 17.054], [1.568, 4.539, 17.054], [1.568, 0.907, 18.674], [-0.005, 3.631, 18.674], [3.141, 3.631, 18.674], [-0.005, 1.817, 20.281], [3.14, 1.817, 20.281], [1.568, 4.541, 20.281]]}}, {"contact_face": "(0001)", "contact_strains_percent": [-2.8, -2.8], "area_angstrom2": 25.7, "formula": "Al15Ga12Mo12N27P15", "electron_barrier_eV": -0.87, "hole_barrier_eV": 5.05, "interface_energy_J_per_m2": 1.79, "rough_electron_barrier_at_the_opposite_face_eV": 0.98, "k_mesh": [6, 6, 1], "largest_force_eV_per_angstrom": 0.057, "relaxation_settled": true, "thickest_mixed_layer_angstrom": 0.0, "contact_atoms": 27, "contact_atoms_over_3.6_angstrom_from_the_semiconductors": 21, "structure_from_the_learned_potential": {"lattice_angstrom": [[4.718, 2.724, 0.0], [-4.718, 2.724, 0.0], [1.562, 0.905, 37.981]], "species": ["P", "P", "P", "Mo", "Mo", "Mo", "P", "P", "P", "Al", "Al", "Al", "N", "N", "N", "Ga", "Ga", "Ga", "N", "N", "N", "Al", "Al", "Al", "N", "N", "N", "Ga", "Ga", "Ga", "N", "N", "N", "Al", "Al", "Al", "N", "N", "N", "Ga", "Ga", "Ga", "N", "N", "N", "Al", "Al", "Al", "N", "N", "N", "Ga", "Ga", "Ga", "N", "N", "N", "Al", "Al", "Al", "N", "N", "N", "P", "P", "P", "Mo", "Mo", "Mo", "P", "P", "P", "Mo", "Mo", "Mo", "P", "P", "P", "Mo", "Mo", "Mo"], "cartesian_positions_angstrom": [[-1.569, 2.725, -16.047], [1.576, 2.725, -16.047], [0.004, 0.001, -16.047], [-3.14, 1.815, -14.432], [0.006, 1.815, -14.432], [3.151, 1.815, -14.432], [0.006, -0.002, -12.842], [1.579, 2.722, -12.842], [-1.566, 2.722, -12.842], [1.576, 2.722, -10.438], [0.004, -0.002, -10.438], [-1.57, 2.722, -10.438], [1.575, 0.905, -9.917], [0.002, 3.629, -9.917], [3.148, 3.629, -9.917], [0.001, 3.63, -7.908], [1.574, 0.906, -7.908], [-1.571, 0.906, -7.908], [-1.572, 2.722, -7.287], [1.574, 2.722, -7.287], [4.719, 2.722, -7.287], [-1.571, 2.723, -5.37], [0.001, -0.001, -5.37], [1.575, 2.723, -5.37], [-3.145, 3.63, -4.822], [-1.572, 0.907, -4.822], [0.001, 3.63, -4.822], [-3.145, 3.632, -2.846], [-1.573, 0.908, -2.846], [0.0, 3.632, -2.846], [-1.573, 2.724, -2.178], [0.0, 0.0, -2.178], [1.573, 2.724, -2.178], [-1.573, 2.724, -0.286], [0.0, 0.0, -0.286], [1.573, 2.724, -0.286], [-3.145, 3.632, 0.286], [-1.573, 0.908, 0.286], [0.0, 3.632, 0.286], [-3.145, 3.632, 2.252], [-1.573, 0.908, 2.252], [0.0, 3.632, 2.252], [-1.573, 2.724, 2.919], [0.0, 0.0, 2.919], [1.573, 2.724, 2.919], [-1.572, 2.725, 4.787], [0.001, 0.0, 4.787], [1.574, 2.725, 4.787], [-3.146, 3.632, 5.407], [-1.572, 0.908, 5.407], [-0.0, 3.632, 5.407], [-0.001, 3.634, 7.33], [1.572, 0.91, 7.33], [-1.574, 0.91, 7.33], [-1.574, 2.726, 8.059], [-0.001, 0.003, 8.059], [1.572, 2.726, 8.059], [0.0, 0.004, 9.896], [-1.572, 2.728, 9.896], [1.573, 2.727, 9.896], [-1.573, 0.911, 10.529], [1.573, 0.91, 10.529], [0.0, 3.635, 10.529], [3.136, 3.633, 12.312], [1.564, 0.909, 12.312], [-0.009, 3.633, 12.312], [1.564, 2.726, 13.808], [-1.582, 2.726, 13.808], [4.709, 2.726, 13.808], [-0.008, 3.636, 15.456], [3.138, 3.636, 15.456], [1.565, 0.912, 15.456], [1.566, 2.727, 17.058], [-1.58, 2.727, 17.058], [4.711, 2.727, 17.058], [1.565, 0.909, 18.686], [3.138, 3.633, 18.686], [-0.008, 3.633, 18.686], [1.566, 2.724, 20.304], [-1.579, 2.724, 20.304], [4.711, 2.724, 20.304]]}, "structure_relaxed_in_r2scan": {"lattice_angstrom": [[4.718, 2.724, 0.0], [-4.718, 2.724, 0.0], [1.566, 0.913, 37.924]], "species": ["P", "P", "P", "Mo", "Mo", "Mo", "P", "P", "P", "Al", "Al", "Al", "N", "N", "N", "Ga", "Ga", "Ga", "N", "N", "N", "Al", "Al", "Al", "N", "N", "N", "Ga", "Ga", "Ga", "N", "N", "N", "Al", "Al", "Al", "N", "N", "N", "Ga", "Ga", "Ga", "N", "N", "N", "Al", "Al", "Al", "N", "N", "N", "Ga", "Ga", "Ga", "N", "N", "N", "Al", "Al", "Al", "N", "N", "N", "P", "P", "P", "Mo", "Mo", "Mo", "P", "P", "P", "Mo", "Mo", "Mo", "P", "P", "P", "Mo", "Mo", "Mo"], "cartesian_positions_angstrom": [[-1.571, 2.725, -16.05], [1.575, 2.725, -16.05], [0.002, 0.001, -16.05], [-3.143, 1.814, -14.436], [0.002, 1.814, -14.436], [3.147, 1.814, -14.436], [0.002, 0.001, -12.856], [1.575, 2.725, -12.856], [-1.571, 2.725, -12.856], [1.574, 2.721, -10.487], [0.001, -0.003, -10.487], [-1.571, 2.721, -10.487], [1.574, 0.905, -9.902], [0.002, 3.629, -9.902], [3.147, 3.63, -9.902], [0.001, 3.63, -7.944], [1.574, 0.906, -7.944], [-1.572, 0.906, -7.944], [-1.572, 2.722, -7.271], [1.574, 2.722, -7.271], [4.719, 2.722, -7.271], [-1.572, 2.723, -5.385], [0.001, -0.001, -5.385], [1.573, 2.723, -5.385], [-3.145, 3.631, -4.799], [-1.572, 0.907, -4.799], [0.0, 3.631, -4.799], [-3.145, 3.632, -2.846], [-1.573, 0.908, -2.846], [0.0, 3.632, -2.846], [-1.573, 2.724, -2.178], [0.0, 0.0, -2.178], [1.573, 2.724, -2.178], [-1.573, 2.724, -0.286], [0.0, 0.0, -0.286], [1.573, 2.724, -0.286], [-3.145, 3.632, 0.286], [-1.573, 0.908, 0.286], [0.0, 3.632, 0.286], [-3.145, 3.632, 2.252], [-1.573, 0.908, 2.252], [0.0, 3.632, 2.252], [-1.573, 2.724, 2.919], [0.0, 0.0, 2.919], [1.573, 2.724, 2.919], [-1.574, 2.724, 4.805], [-0.001, -0.0, 4.805], [1.572, 2.724, 4.805], [-3.146, 3.631, 5.4], [-1.574, 0.908, 5.4], [-0.001, 3.632, 5.4], [-0.002, 3.632, 7.351], [1.57, 0.908, 7.351], [-1.575, 0.908, 7.351], [-1.575, 2.724, 8.042], [-0.002, 0.0, 8.042], [1.57, 2.724, 8.042], [-0.003, -0.0, 9.923], [-1.576, 2.724, 9.923], [1.57, 2.724, 9.923], [-1.576, 0.908, 10.486], [1.569, 0.908, 10.486], [-0.003, 3.632, 10.486], [3.141, 3.634, 12.292], [1.568, 0.91, 12.292], [-0.004, 3.634, 12.292], [1.568, 2.728, 13.755], [-1.577, 2.728, 13.755], [4.714, 2.728, 13.755], [-0.005, 3.64, 15.423], [3.141, 3.64, 15.423], [1.568, 0.916, 15.423], [1.568, 2.728, 17.025], [-1.578, 2.728, 17.025], [4.713, 2.728, 17.025], [1.568, 0.912, 18.644], [3.14, 3.636, 18.644], [-0.005, 3.636, 18.644], [1.568, 2.726, 20.252], [-1.578, 2.726, 20.252], [4.713, 2.726, 20.252]]}}], "notes_on_the_results": {"notes": ["at electron barriers under 0.21 eV the Fermi level is inside r²SCAN's own conduction band, whose electrons may hold the barrier up", "the search could add or remove atoms at the chemical potentials given, as if from a reservoir, and the interface energy includes what that gained; had the two crystals been their only source, with pure elements left over or the alloy's proportions shifted, the same cells would give 2.48 J/m², or less if those elements reacted in turn"]}, "run_times": ["structure search with the learned potential PET-MAD, 5 runs (81 to 187 atoms): 289 to 759 s each on 16 vCPUs (AMD EPYC, Intel Xeon).", "r²SCAN relaxation of a contact's cell in our DFT code, 2 runs (81 atoms): 121 to 156 s each on 16 vCPUs (Intel Xeon).", "r²SCAN single point of a contact's cell in our DFT code, 2 runs (81 atoms): 38 to 90 s each on 16 vCPUs (AMD EPYC).", "r²SCAN single point of the bulk semiconductor in our DFT code (4 atoms): 4 s on 16 vCPUs (AMD EPYC).", "r²SCAN single points of the bulk references in our DFT code, 2 runs (2 to 4 atoms): 4 to 5 s each on 8 vCPUs (AMD EPYC).", "r²SCAN single points of the bulk references in our DFT code, 5 runs (1 to 4 atoms): 4 to 7 s each on 16 vCPUs (AMD EPYC)."]}